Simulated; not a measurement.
{"formula": "CsRb2Cl3", "space_group": "P-3m1", "property": "electric field gradients and quadrupole couplings", "method": {"name": "r²SCAN+rVV10", "program": "dft", "known_error": "In our tests on 74 crystals, 83 quadrupole couplings of various elements lay typically 10% from the measured ones, and within 25% four times in five, though small ones can be far off."}, "notes": ["The gradients are for atoms at rest. Vzz is the tensor's principal value of largest size. A coupling is the size of eQVzz/h, for the isotope's tabulated quadrupole moment Q (Stone, IAEA, INDC(NDS)-0833, 2021). A site's number counts its element's sites in the structure's order.", "The remaining notes are on the crystal's structure and ground state.", "The gap of a halide in r²SCAN+rVV10 is typically 25 to 35% too narrow, by our tests."], "structure": {"cell": {"a": 4.703, "c": 11.615}, "sites": [["Cs", "1a", 0, 0, 0], ["Rb", "2d", "1/3", "2/3", 0.3406], ["Cl", "1b", 0, 0, 0.5], ["Cl", "2d", "1/3", "2/3", 0.8186]], "relaxed_in": "r²SCAN+rVV10", "starting_structure": "a calculated one from the Open Quantum Materials Database"}, "values": {"sites": {"Cs": {"Vzz_1e21_V_per_m2": -3.87, "asymmetry": 0.0, "isotope": "133Cs", "quadrupole_coupling_size_MHz": 0.321, "highest_NQR_line_MHz": 0.069}, "Rb": {"Vzz_1e21_V_per_m2": 0.73, "asymmetry": 0.0, "isotope": "87Rb", "quadrupole_coupling_size_MHz": 2.34, "highest_NQR_line_MHz": 1.17}, "Cl1": {"Vzz_1e21_V_per_m2": -0.24, "asymmetry": 0.0, "Vzz_axis": "along c", "isotope": "35Cl", "quadrupole_coupling_size_MHz": 0.48, "highest_NQR_line_MHz": 0.24}, "Cl2": {"Vzz_1e21_V_per_m2": 0.096, "asymmetry": 0.0, "Vzz_axis": "along c", "isotope": "35Cl", "quadrupole_coupling_size_MHz": 0.189, "highest_NQR_line_MHz": 0.094}}}, "ground_state": {"method": "r²SCAN+rVV10", "program": "dft", "energy_above_hull_meV_per_atom": 19, "magnetic_order": "none"}, "notes_on_the_results": {"notes": ["By Löwdin's projections, Cl1's p orbital along the axis of Vzz holds 1.94 electrons, and the two across it 1.94 each on average; Cl2's p orbital along the axis of Vzz holds 1.88 electrons, and the two across it 1.88 each on average. These counts move charge from anions to cations, so they compare only between sites with like neighbours, and to about 0.03 electron. In our tests an imbalance of under 0.2 electron followed the gradient poorly."]}, "run_times": {"this_property": ["r²SCAN+rVV10 single point with electric field gradients (6 atoms, 243 k-points): 11 s on 4 vCPUs (Intel Xeon).", "r²SCAN+rVV10 single point (6 atoms, 243 k-points): 19 s on 4 vCPUs (Intel Xeon).", "Together these used 2.0 vCPU-minutes."]}}